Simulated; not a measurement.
{"material": "amorphous Ga₁₁Te₈₉", "nominal_atomic_percent": {"Ga": 11.0, "Te": 89.0}, "how_its_cells_were_made": "A learned potential (a NEP) cooled 6 melts of about 100 atoms (starting temperature 1200 K) at 0.7 K/ps, under 0.3 GPa, and another, PET-MAD, annealed them. VASP, in r²SCAN+rVV10 without spin, then relaxed each glass's atoms and volume at 0 K. The melts were cooled under a load, which was chosen to bring six trial glasses near their measured densities. So fast a quench leaves more disorder than a real glass has, and the composition may really crystallise or unmix.", "cell": "Number 3 of 6. One cell's values scatter about the glass's.", "atoms_in_the_cell": {"Ga": 12, "Te": 91}, "structure": {"method": "A learned potential's quench, last relaxed in r²SCAN+rVV10 by our DFT code.", "cubic_cell_side_angstrom": 15.363, "positions_angstrom": {"Ga": [[6.69, 7.61, 7.61], [7.22, 8.32, 0.6], [10.71, 9.5, 11.96], [11.99, 14.51, 10.3], [10.05, 7.51, 8.9], [12.65, 5.83, 11.11], [8.62, 4.95, 1.42], [5.1, 12.89, 9.73], [12.98, 13.06, 1.03], [8.22, 15.12, 9.84], [7.27, 1.02, 1.33], [6.96, 12.15, 0.78]], "Te": [[13.95, 8.08, 2.56], [2.15, 3.43, 5.35], [0.08, 4.05, 2.2], [5.75, 5.24, 6.78], [10.2, 11.09, 13.97], [4.77, 9.02, 4.2], [0.85, 14.3, 14.32], [9.68, 4.64, 5.21], [7.96, 3.69, 7.34], [14.89, 5.45, 12.38], [2.72, 15.04, 3.86], [13.53, 3.4, 13.8], [6.86, 7.87, 10.33], [7.02, 11.02, 3.19], [12.45, 4.84, 7.56], [9.07, 5.69, 10.55], [3.51, 10.68, 0.34], [7.79, 6.16, 14.62], [10.59, 6.13, 2.63], [4.62, 7.97, 1.36], [3.62, 7.36, 13.39], [13.43, 2.71, 4.66], [11.62, 14.99, 12.86], [5.53, 9.87, 6.91], [15.29, 3.93, 8.45], [4.27, 10.43, 9.55], [4.54, 13.37, 0.53], [1.88, 10.98, 2.59], [1.19, 13.27, 10.89], [1.86, 6.97, 7.48], [9.77, 1.94, 4.2], [13.0, 4.5, 0.88], [1.54, 1.59, 13.38], [8.36, 13.99, 12.19], [2.3, 13.04, 6.67], [14.4, 15.04, 9.27], [11.11, 11.73, 2.21], [13.59, 7.83, 14.03], [11.03, 7.01, 12.84], [7.09, 10.32, 14.25], [12.87, 9.59, 6.16], [4.55, 5.25, 2.37], [12.96, 0.2, 1.7], [5.58, 13.66, 12.2], [2.86, 3.61, 8.28], [3.11, 3.97, 11.29], [8.58, 14.23, 0.61], [0.4, 1.31, 5.53], [8.96, 9.78, 9.94], [3.05, 11.41, 12.21], [7.07, 2.33, 12.74], [12.07, 9.2, 0.63], [14.74, 2.16, 10.48], [1.59, 5.35, 0.28], [0.87, 9.72, 12.92], [1.11, 7.94, 1.46], [11.17, 13.4, 5.92], [12.72, 7.44, 8.93], [3.72, 2.15, 2.79], [9.13, 7.63, 6.46], [11.28, 3.77, 10.37], [3.2, 6.53, 4.93], [6.81, 14.71, 5.99], [13.94, 5.33, 5.16], [5.36, 5.02, 12.92], [10.42, 0.57, 8.79], [8.74, 8.84, 2.66], [4.91, 1.39, 0.31], [12.73, 12.56, 13.7], [9.93, 14.05, 3.36], [11.53, 12.09, 9.33], [0.21, 0.77, 0.96], [3.08, 14.65, 9.01], [0.89, 9.33, 6.25], [7.11, 5.37, 3.55], [0.83, 11.28, 8.28], [3.83, 1.2, 11.8], [10.25, 10.57, 5.97], [9.49, 2.53, 0.77], [5.04, 13.69, 3.32], [7.33, 13.09, 8.36], [6.45, 1.76, 9.87], [13.93, 13.38, 5.73], [3.2, 7.05, 10.62], [14.13, 11.03, 4.15], [7.01, 1.72, 3.91], [4.96, 1.01, 7.27], [12.95, 10.19, 10.78], [0.74, 8.43, 10.5], [15.31, 11.81, 0.63], [9.74, 2.91, 13.3]]}}, "density": {"method": "The volume that VASP's r²SCAN+rVV10 gave after the learned potential's quench.", "known_error": "It was about 4% under the measured density in 32 chalcogenide glasses and films.", "g_per_cm3": 5.7}, "thermal_conductivity": {"method": "Calculated by the harmonic theory of Allen and Feldman, in r²SCAN+rVV10 without spin, by our plane-wave PAW DFT code. That relaxed the cell's atoms again at its volume, to 0.003 eV/Å, and found its force constants by perturbation theory, at 420 eV and Γ. They were interpolated to 4×4×4 wavevectors. The long-ranged forces of the Born charges are left out in this cell, where the filled and empty levels at that k-point, which may be a defect's, lie within 0.5 eV, and the levels there are smeared by 0.05 eV. A mode's diffusivity sums its couplings to the others by the heat flux, and we gave that sum's delta function a Gaussian's standard deviation of 0.26 meV, which is four spacings of the lower half of the modes. The modes have Bose–Einstein statistics, and the structure is frozen at every temperature. Anharmonicity, the long free paths of sound waves, any electrons' heat and a film's interfaces are left out.", "known_error": "It usually reads low, and it failed its check on changes. For about 35 chalcogenide glasses and films at room temperature, it gave a median of about 0.75 of the measured value, and 0.6 to 1.15 for eight in ten. Most bulk selenides read about 0.7, as did Ge₂Sb₂Te₅, the best-measured film, while one laboratory's films and two Te-rich glasses mostly read high. It followed the changes among bulk Ge–Ga–Se glasses, but among like tellurides it did worse than assuming none. Other temperatures are unchecked, and many such glasses soften or crystallise below 600 K.", "at_300_k_w_per_m_k": 0.144, "along_x_y_and_z_at_300_k_w_per_m_k": [0.128, 0.168, 0.136], "by_temperature_w_per_m_k": {"100 K": 0.136, "150 K": 0.141, "200 K": 0.142, "250 K": 0.143, "300 K": 0.144, "400 K": 0.144, "500 K": 0.145, "600 K": 0.145}}, "run_times": ["r²SCAN+rVV10 relaxation, perturbation theory and Allen–Feldman sums in our DFT code (103 atoms): 5,990 s on 16 vCPUs (AMD EPYC)."]}